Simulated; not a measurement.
{"formula": "Ba8Pt3Au", "space_group": "R-3m", "property": "Bader charges", "method": {"name": "r²SCAN+rVV10, with Bader's analysis of the density", "program": "our DFT code", "known_error": "In our tests on over 100 crystals, our DFT code's and VASP's mean charges of an element differed by 0.01 e in the median, and by about 0.3 e at most, in perchlorates, where our DFT code's match a calculation with all the electrons."}, "notes": ["A Bader charge is not an oxidation state: in a salt it's usually smaller, and in an alloy it also counts how the atoms share the space.", "Our own script averages the atoms' charges, and gives any maximum of the density on a bond between two like atoms of a non-metal or metalloid to those atoms.", "Electrons between the atoms, as in an electride, count as an atom's unless the density has a maximum there.", "The values leave out spin–orbit coupling."], "structure": {"cell": {"a": 9.189, "c": 22.343}, "sites": [["Ba", "6c", 0, 0, 0.2423], ["Ba", "18h", 0.1609, 0.8391, 0.0909], ["Pt", "9d", 0.5, 0, 0.5], ["Au", "3b", 0, 0, 0.5]], "relaxed_in": "r²SCAN+rVV10", "starting_structure": "a calculated one from the Alexandria database"}, "values": {"mean_charges_e": {"Ba": 0.87, "Pt": -1.79, "Au": -1.54}, "mean_basin_volumes_Å3": {"Ba": 45.5, "Pt": 44.1, "Au": 47.6}, "electrons_outside_the_atoms_per_formula_unit": 0.03}, "ground_state": {"method": "r²SCAN+rVV10", "program": "our DFT code", "energy_above_hull_meV_per_atom": 7, "magnetic_order": "none"}, "notes_on_the_results": {"notes": ["The density has maxima away from the nuclei, whose 0.03 electrons per formula unit belong to no atom."]}, "run_times": {"this_property": ["Our DFT code, r²SCAN+rVV10 single point with Bader charges (12 atoms, 6×6×6 k-mesh): 22 s on 16 vCPUs (AMD EPYC)."]}}